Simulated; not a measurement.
{"formula": "VSb2", "space_group": "Fddd", "property": "magnetic ground state among collinear orders", "method": {"name": "r²SCAN", "program": "dft", "known_error": "On metals of V to Ni other than oxides and halides in our tests, it told rightly whether a magnet has a net moment or is an antiferromagnet in 82 of 96, made strong magnets' net moments 14% too large on average, and gave moments to 13 of 22 that have no magnetic order. Its competing phases and elements may have used any of our builds. Put on one zero, their energies agreed within 0.13 meV per atom in nine of ten, but about one magnetic run in fifty ended in another state."}, "notes": ["The moments are spins alone, and a site's is that within a sphere whose radius is about 0.4 of its atom's shortest bond.", "The values with spin–orbit coupling rest on a further run, with no atom moved and the spins started along c. All the others leave it out.", "Plain r²SCAN's moments in the antiferromagnetic metals that we tested were about right where the measured ones are large, but 1 to 2 μB too high where those are about 2 μB or less. Plain r²SCAN also gives moments, small or large, to many metals that have no magnetic order.", "r²SCAN's large moments on V made several metals' volumes over 5% too large in our tests."], "caution": "Some of these results are doubtful; see the notes after them.", "values": {"magnetic_order": "antiferromagnetic", "kind_of_order_is_decided_in_this_method": true, "net_moment_μB_per_formula_unit": 0.0, "site_moments_μB": {"V": [1.57, -1.57]}, "with_spin_orbit": {"sizes_of_spin_moments_μB": {"V": 1.58}}, "without_it_on_the_same_k_points": {"sizes_of_spin_moments_μB": {"V": 1.58}}, "list_of_orders": [{"order": "the ground state's order (spins opposed in all of the V–V pairs at 2.83 Å and none at 4.59 Å)", "energy_meV_per_magnetic_atom": -79}, {"order": "spins opposed in all of the V–V pairs at 2.83 Å and all at 4.59 Å", "energy_meV_per_magnetic_atom": -62}, {"order": "spins opposed in half of the V–V pairs at 2.83 Å and none at 4.59 Å", "energy_meV_per_magnetic_atom": -19.5}, {"order": "spins opposed in 1/4 of the V–V pairs at 2.83 Å and none at 4.59 Å (0.8 to 1.3 μB on V)", "energy_meV_per_magnetic_atom": -16.3}, {"order": "parallel spins (0.8 μB on V)", "energy_meV_per_magnetic_atom": 0}]}, "structure": {"origin_choice": 2, "cell": {"a": 5.413, "b": 9.929, "c": 18.609}, "sites": [["V", "16g", 0.125, 0.125, 0.2484], ["Sb", "16f", 0.125, 0.2964, 0.125], ["Sb", "16g", 0.125, 0.125, 0.5471]], "relaxed_in": "r²SCAN", "starting_structure": "a calculated one from the Open Quantum Materials Database"}, "ground_state": {"method": "r²SCAN", "program": "dft", "energy_above_hull_meV_per_atom": 148}, "notes_on_the_results": {"notes": ["By their coarse meshes of k-points, the list's energies can be several meV off.", "Another structure of this formula, one built by analogy with a form of CrSb₂, in space group Pnnm, lies 93 meV per atom below the crystal.", "Another structure of this formula, a measured one (COD 8100157) in space group I4/mcm, lies 43 meV per atom below the crystal.", "Spins are opposed in all of the V–V pairs at 2.83 Å. The spins form alternating (010) layers, 2.5 Å apart.", "This is the lowest state found from 19 collinear starts. The list's distances and energies, per V, are from rougher runs with fewer k-points, on one structure close to the final one. With the two compared states relaxed and with the full k-points, this state lies 39 meV per V below parallel spins. The list leaves out further states, from −14.1 up."]}}